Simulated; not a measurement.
{"formula": "BaSrAg2S2F2", "space_group": "P4mm", "property": "piezoelectric response", "method": {"name": "r²SCAN, from the Berry phases and stresses of strained cells, the Born charges and the vibrations at Γ, at 0 K", "program": "dft", "known_error": "In our tests of r²SCAN on three crystals like wurtzite, d₃₃ was 2 to 20% from the measured one, and a soft crystal's coefficients, or those whose electrons' and atoms' parts largely cancel, can be much further off."}, "notes": ["The coefficients are the independent ones of one domain, in Voigt's notation, with x along a and y in the plane of a and b. e is for a held strain, and d for a free crystal. Both change sign in the inverted crystal.", "The remaining notes are on the crystal's structure and ground state.", "r²SCAN puts Cu's and Ag's filled d levels too high, so such a compound's gap is typically 0.6 to 1.1 eV too narrow, and can close."], "structure": {"cell": {"a": 4.155, "c": 9.253}, "sites": [["Ag", "2c", 0.5, 0, 0], ["Ba", "1a", 0, 0, 0.3447], ["Sr", "1b", 0.5, 0.5, 0.666], ["S", "1a", 0, 0, 0.8176], ["S", "1b", 0.5, 0.5, 0.1862], ["F", "2c", 0.5, 0, 0.5192]], "relaxed_in": "r²SCAN", "starting_structure": "a calculated one from the Open Quantum Materials Database"}, "values": {"largest_longitudinal_e_C_per_m2": 0.27, "largest_longitudinal_d_pC_per_N": 3.5, "largest_shear_d_pC_per_N": 8.1, "size_of_hydrostatic_d_pC_per_N": 1.7, "largest_longitudinal_g_mV_m_per_N": 22.1, "largest_thickness_coupling_k2_percent": 0.5, "largest_shear_thickness_coupling_k2_percent": 1.2, "largest_clamped_film_e31f_C_per_m2": 0.25, "largest_harvesting_figure_GPa": 0.41, "e_C_per_m2": {"e15": -0.26, "e31": -0.18, "e33": 0.0}, "d_pC_per_N": {"d15": -8.1, "d31": -2.0, "d33": 2.3}, "elastic_constants_GPa": {"C11": 112, "C12": 33.9, "C13": 46.1, "C33": 77.7, "C44": 31.8, "C66": 24.6}}, "ground_state": {"method": "r²SCAN", "program": "dft", "energy_above_hull_meV_per_atom": 6, "magnetic_order": "none"}, "notes_on_the_results": {"notes": ["The longitudinal e is largest in size along any direction 55° from c, at −0.27 C/m². Of that, 0.00 comes from the electrons with the atoms held, and −0.27 from the atoms' shifts, to which the vibration at 126 cm⁻¹ (80% S and 13% Ba, by kinetic energy) gives −0.19.", "A plate's most nearly longitudinal thickness vibration has a coupling k² of up to 0.5%, with the plate's normal along (x, y, z) = (0.55, 0.55, 0.63). Along it, the static permittivity with the cell held is 17.0, and the stiffness against stretching is 100 GPa. A shear thickness vibration's k² is up to 1.2%, with the normal along any direction normal to c. Its motion is along (x, y, z) = (0.00, 0.00, 1.00) if the normal lies along x, with an e of 0.26 C/m² in size and a stiffness at zero field of 31.8 GPa. The static permittivity along that normal is 20.3.", "In a film that its substrate holds in the plane, the transverse coefficient e₃₁,f, which is the charge on its faces for a stretch in the plane, is up to 0.25 C/m² in size, with the film's normal along (x, y, z) = (0.58, 0.58, 0.58). With that normal, e₃₁,f is +0.25 C/m² for a stretch along (x, y, z) = (−0.41, −0.41, 0.81), against +0.02 for one across that. Of the +0.25, −0.02 comes from the electrons with the atoms held, and +0.27 from the atoms' shifts, to which the vibration at 126 cm⁻¹ (80% S and 13% Ba, by kinetic energy) gives +0.24. The harvesting figure e₃₁,f²/ε is up to 0.41 GPa, with the normal along (x, y, z) = (0.57, 0.57, 0.60), where the film's relative permittivity is 17.4.", "In size, the largest longitudinal d is 3.5 pC/N, along any direction 59° from c. The largest voltage coefficient g of a plate with electrodes on its faces, which is d over the free crystal's permittivity, both along its normal, is 22.1 mV m/N, along any direction 55° from c. The largest shear coefficient of any cut is 8.1 pC/N in size, with the field along any direction normal to c, and the shear in a plane that contains the field. The hydrostatic coefficient, which is the polarisation that an equal pressure on all sides gives, is 1.7 pC/N in size. For a field along the polar axis, in whichever sense gives the larger result, the least of the three principal strain coefficients is −2.0 pC/N."]}, "run_times": {"this_property": ["r²SCAN DFPT Γ-point phonons, permittivity and Born charges with their ground state (8 atoms, 100 k-points, further k-points of its own for the field's response): 49 s on 16 vCPUs (Intel Xeon).", "r²SCAN single point with Berry-phase polarisation, 5 runs (8 atoms, 256 k-points): 22 to 43 s each on 4 vCPUs (Intel Xeon), summing to 2.8 min.", "Together these used 24 vCPU-minutes."]}}